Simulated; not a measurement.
{"material": "amorphous Zr₆₉Si₂₅Hf₆ oxide", "nominal_atomic_percent": {"Hf": 2.0, "O": 66.67, "Si": 8.33, "Zr": 23.0}, "how_its_cells_were_made": "The learned potential PET-MAD-S 1.6 cooled 6 melts of about 100 atoms (starting temperature 3900 to 4400 K) at 86 to 96 K/ps, with its pressure corrected to DFT's, to 45% of their starting temperature, and then to 300 K in a few ps. VASP, in r²SCAN+rVV10 without spin, then relaxed each glass's atoms and volume at 0 K. Springs kept the hot anions from pairing. So fast a quench leaves more disorder than a real glass has, and the composition may really crystallise or unmix.", "cells": 6, "density": {"method": "The volume that VASP's r²SCAN+rVV10 gave after the learned potential's quench.", "known_error": "It was 4% from the measured density (root mean square) in 45 oxide glasses and dense films.", "g_per_cm3": 5.06}, "thermal_conductivity": {"method": "Calculated by the harmonic theory of Allen and Feldman, in r²SCAN+rVV10 without spin, by our plane-wave PAW DFT code. That relaxed each cell's atoms again at its volume, to 0.003 eV/Å, and found its force constants by perturbation theory, at 500 eV and Γ. They were interpolated to 4×4×4 wavevectors, with the long-ranged forces of the Born charges. A mode's diffusivity sums its couplings to the others by the heat flux, and we gave that sum's delta function a Gaussian's standard deviation of 1.2 meV, which is four spacings of the lower half of the modes. The modes have Bose–Einstein statistics, and the structure is frozen at every temperature. Anharmonicity, the long free paths of sound waves, any electrons' heat and a film's interfaces are left out.", "known_error": "It usually reads low, and it failed its check on films. For about 55 bulk oxide glasses at room temperature, it gave a median 0.8 of the measured value, and 0.65 to 1.1 for eight in ten. About a quarter of those were measured as diffusivities, which we multiplied by our own heat capacities. For 19 oxide and nitride films the median was 0.8 too, but that range was 0.5 to 1.6, and it predicted the changes between one laboratory's films no better than assuming none. In–Zn and In–Ga–Zn oxides read 0.45 to 0.75, and no oxide of Hf or Zr could be checked. Other temperatures are nearly unchecked, and the cold values can be much lower still, as Si₃N₄'s was at 100 K.", "numerical_tests": "In tests on three to fourteen oxide cells each, other k-points, a higher cutoff or HSE06 moved the value at 300 K by under 2%. Twice the atoms moved Al₂O₃'s by 2%, and SiO₂'s by −1 ± 8%. VASP's force constants, with our own sum, agreed within 3% in two cells.", "at_300_k_w_per_m_k": 0.919, "its_standard_error_over_the_cells": 0.01, "by_cell_at_300_k_w_per_m_k": {"1": 0.924, "2": 0.882, "3": 0.957, "4": 0.912, "5": 0.899, "6": 0.94}, "thermal_diffusivity_at_300_k_mm2_per_s": 0.383, "by_temperature_w_per_m_k": {"100 K": 0.441, "150 K": 0.626, "200 K": 0.758, "250 K": 0.852, "300 K": 0.919, "400 K": 1.0, "500 K": 1.05, "600 K": 1.08}}, "minimum_thermal_conductivity": {"method": "Cahill and Pohl's formula, for comparison, with the speeds of sound from Voigt's averages of VASP's r²SCAN+rVV10 elastic constants. For those a learned potential proposed how the ions follow a strain.", "known_error": "For about 75 oxides and nitrides, the value at 300 K was a median 1.0 times the measured one, and 0.7 to 1.6 for eight in ten. Such cells' Young's moduli average about a fifth under the measured ones, so the speeds are probably a tenth low.", "longitudinal_and_transverse_speeds_km_per_s": [5.79, 3.04], "at_300_k_w_per_m_k": 1.1, "at_high_temperature_w_per_m_k": 1.2}, "thermodynamics": {"method": "Our harmonic sums over the same r²SCAN+rVV10 modes of our DFT code, at constant volume.", "known_error": "They weren't checked against measurements. They leave out anharmonicity, expansion, the glass transition and the configurational entropy.", "heat_capacity_j_per_g_k": {"100 K": 0.179, "150 K": 0.283, "200 K": 0.365, "250 K": 0.428, "300 K": 0.475, "400 K": 0.538, "500 K": 0.575, "600 K": 0.599}, "vibrational_entropy_at_300_k_j_per_k_and_mole_of_atoms": 17.6, "zero_point_energy_mev_per_atom": 77.1}, "vibrations": {"method": "Our sums over the same harmonic r²SCAN+rVV10 modes and Allen–Feldman diffusivities of our DFT code, with the cells pooled. A participation ratio is 1 where all atoms share a mode's energy equally.", "known_error": "They weren't checked against measurements. In four cells of various glasses, VASP's wavenumbers agreed within about 5 cm⁻¹ (root mean square). So small a cell describes the lowest band poorly, and overstates a localised mode's participation ratio.", "columns": ["per cent of the modes", "their mean diffusivity in mm²/s", "per cent of the conductivity at 300 K", "their mean participation ratio at Γ", "per cent of the infrared intensity at Γ, by the Born charges of every cell"], "by_wavenumber_per_cm": {"0 to 100": [6.1, 0.72, 16.0, 0.25, 0.6], "100 to 200": [16.3, 0.482, 27.4, 0.34, 4.8], "200 to 300": [17.0, 0.377, 20.9, 0.43, 13.4], "300 to 400": [14.8, 0.311, 13.5, 0.41, 20.1], "400 to 500": [13.7, 0.292, 10.1, 0.36, 19.3], "500 to 600": [11.3, 0.269, 6.5, 0.34, 12.9], "600 to 700": [6.1, 0.308, 3.2, 0.26, 4.9], "700 to 800": [4.3, 0.191, 1.2, 0.15, 4.7], "800 to 900": [3.3, 0.115, 0.4, 0.09, 4.8], "900 to 1000": [4.5, 0.147, 0.5, 0.1, 8.8], "1000 to 1100": [2.3, 0.191, 0.3, 0.08, 5.2], "1100 to 1200": [0.2, 0.085, 0.0, 0.04, 0.5]}}, "dielectric_response": {"method": "Perturbation theory in r²SCAN+rVV10 by our DFT code, on a shifted 2×2×2 mesh, with the ions' part from the harmonic modes at Γ. One soft mode can dominate that part in a cell, so these are medians over every cell.", "known_error": "These weren't themselves checked against measurements. In 356 oxide cells both constants were a median 2% above those of a method in VASP, whose static constant erred by about 25% against measured oxides. That one was 1.6 to 1.8 times too high for five of nine films with much La or Zr, and only 0.4 to 0.6 of the four highest measured constants, those of Nb₂O₅, SrTa₂O₆, LaLuO₃ and a bismuth borate.", "electronic_dielectric_constant": 4.15, "static_dielectric_constant": 18.0, "mean_born_charges_e": {"Hf": 4.97, "O": -2.36, "Si": 3.63, "Zr": 5.08}}, "run_times": ["r²SCAN+rVV10 relaxation, perturbation theory with a field and Allen–Feldman sums in our DFT code, 6 runs (99 to 102 atoms): 486 to 575 s each on 16 vCPUs (AMD EPYC)."]}